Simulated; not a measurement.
{"formula": "Cu3TiO4", "space_group": "Pnnm", "property": "magnetic ground state among collinear orders", "method": {"name": "r²SCAN+U (U = 3 eV on Cu and 1.4 eV on Ti)", "program": "dft", "known_error": "It can choose the wrong order, or give one to a crystal that really has none, and on three antiferromagnets of divalent Cu in our tests, r²SCAN with a U made the strongest coupling 1.3 to 1.9 times the measured one. Its competing phases and elements may have used one too. Put on one zero, their energies agreed within 0.13 meV per atom in nine of ten, but about one magnetic run in fifty ended in another state."}, "notes": ["The moments are spins alone, and a site's is that within a sphere whose radius is about 0.4 of its atom's shortest bond.", "A label such as Cu1 counts that element's sites, in the structure's order.", "In our tests on ten oxides and oxychlorides of divalent Cu, the gap in r²SCAN with a U missed measured ones by 0.4 eV on average, and was from 1.0 too narrow to 0.4 too wide."], "caution": "Some of these results are doubtful; see the notes after them.", "structure": {"cell": {"a": 5.652, "b": 11.27, "c": 2.945}, "sites": [["Cu", "2a", 0, 0, 0], ["Cu", "4g", 0.3596, 0.2631, 0], ["Ti", "2c", 0, 0.5, 0], ["O", "4g", 0.3219, 0.4257, 0], ["O", "4g", 0.399, 0.1014, 0]], "relaxed_in": "r²SCAN+U (U = 3 eV on Cu and 1.4 eV on Ti)", "starting_structure": "a calculated one from the Materials Project"}, "values": {"magnetic_order": "antiferromagnetic", "kind_of_order_is_decided_in_this_method": true, "net_moment_μB_per_formula_unit": 0.0, "site_moments_μB": {"Cu1": [0.68, -0.68], "O1": [0.13, -0.13]}, "list_of_orders": [{"order": "the ground state's order (spins opposed in none of the Cu1–Cu1 pairs at 2.94 Å, all at 5.65 Å and half at 6.47 Å)", "energy_meV_per_magnetic_atom": -2.1}, {"order": "spins opposed in half of the Cu1–Cu1 pairs at 2.94 Å, all at 5.65 Å and half at 6.47 Å", "energy_meV_per_magnetic_atom": -0.8}, {"order": "spins opposed in none of the Cu1–Cu1 pairs at 2.94 Å, none at 5.65 Å and all at 6.47 Å", "energy_meV_per_magnetic_atom": 0.0}, {"order": "spins opposed in none of the Cu1–Cu1 pairs at 2.94 Å, none at 5.65 Å and half at 6.47 Å", "energy_meV_per_magnetic_atom": 0.0}, {"order": "parallel spins", "energy_meV_per_magnetic_atom": 0}, {"order": "spins opposed in all of the Cu1–Cu1 pairs at 2.94 Å, none at 5.65 Å and half at 6.47 Å", "energy_meV_per_magnetic_atom": 1.8}]}, "ground_state": {"method": "r²SCAN+U", "program": "dft", "energy_above_hull_meV_per_atom": 20}, "notes_on_the_results": {"notes": ["By their coarse meshes of k-points, the list's energies can be several meV off.", "The crystal's relaxation began in space group P2_1/c with 16 atoms in the primitive cell, and ended within 0.03 Å of the higher symmetry of space group Pnnm.", "Spins are parallel out to 2.94 Å, and opposed in all of the Cu1–Cu1 pairs at 5.65 Å and in none at 5.89 Å. The spins form (100) layers 2.8 Å apart, two up and two down.", "This is the lowest state found from 13 collinear starts. The list's distances and energies, per magnetic atom, are from rougher runs with fewer k-points, on the structure relaxed from parallel spins. With the two compared states relaxed and with the full k-points, this state lies 2.1 meV per magnetic atom below parallel spins. The list leaves out further states, from +3.4 up. The atoms that count as magnetic here are 1/3 of the Cu.", "The electrons with a U may settle in several states, and this is the lowest that a search found in this cell."]}}